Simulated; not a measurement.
{"formula": "Sr4SnS5", "space_group": "I4", "property": "orbital make-up of the electronic states", "method": {"name": "r²SCAN+rVV10, with Löwdin's projections of the states", "program": "our DFT code", "known_error": "In our tests on 61 crystals, our DFT code and VASP agreed within 0.05 eV on a centre and 1 point on a share nine times in ten, but another choice of orbitals often changes a share by 10 to 60% of itself, and typically moves a centre by 0.1 eV, or by 0.3 for an early metal's d and 0.7 for a metal's p."}, "notes": ["Our DFT code projects the states on free atoms' orbitals, made orthogonal by Löwdin's method, and our own script averages over energy, so counts and shares are approximate.", "A shell's centre is the mean energy of the middle 80% of its filled states, over all its element's atoms, and its marks are the means around their 10% and 90% points. Its count includes its share of the bonds, so a formally empty shell has one too.", "Energies are from the valence-band top, and states are counted down to −17 eV. A shell may have gaps between its marks, so its centre is a mean and needn't be a level. Weight in a distant band can pull a mark far out, and the centre too.", "The shares of the highest filled and the lowest empty state are means over any states that are degenerate with them. Those within 0.3 eV can differ, since a flatter band nearby can outweigh that state.", "The rest of the states lies in shells that aren't named, such as most elements' outer s, or in no orbital, as between the atoms. Most metals' empty p shells aren't projected on, so their neighbours' counts and shares take in part of that weight.", "The empty d shell of Sr is projected on for the shares, and not for the counts.", "The d shell of Sr is wide enough to take in part of the neighbours' states, so its weight in the filled states can be too high.", "These states are calculated without spin–orbit coupling, which would split Sn 5p.", "The remaining notes are on the crystal's structure and ground state.", "The gap in r²SCAN+rVV10 is typically 20 to 30% too narrow, by our tests."], "structure": {"cell": {"a": 9.461, "c": 6.015}, "sites": [["Sr", "8c", 0.1014, 0.2993, 0], ["Sn", "2a", 0, 0, 0.4887], ["S", "2a", 0, 0, 0.0578], ["S", "8c", 0.0999, 0.3, 0.4983]], "relaxed_in": "r²SCAN+rVV10", "starting_structure": "a calculated one from the Alexandria database"}, "values": {"filled_shells": {"Sn 5s": {"electrons_per_atom": 1.9, "centre_eV": -5.16, "lower_mark_eV": -8.5, "upper_mark_eV": -0.4}, "Sn 5p": {"electrons_per_atom": 1.7, "centre_eV": null, "lower_mark_eV": null, "upper_mark_eV": -1.6}, "S 3p": {"electrons_per_atom": 5.3, "centre_eV": -2.18, "lower_mark_eV": -3.4, "upper_mark_eV": -1.3}}, "shares_within_0.3_eV_of_the_valence_band_top_percent": {"S 3p": 47, "Sn 5s": 31, "Sn 5p": 9, "Sr 4d": 9, "the rest": 3}, "shares_within_0.3_eV_of_the_conduction_band_bottom_percent": {"Sr 4d": 92, "S 3p": 3, "the rest": 6}, "shares_of_the_highest_filled_state_percent": {"S 3p": 47, "Sn 5s": 33, "Sn 5p": 9, "Sr 4d": 9, "the rest": 2}, "shares_of_the_lowest_empty_state_percent": {"Sr 4d": 93, "S 3p": 1, "the rest": 6}}, "ground_state": {"method": "r²SCAN+rVV10", "program": "our DFT code", "energy_above_hull_meV_per_atom": 24, "magnetic_order": "none"}, "notes_on_the_results": {"notes": ["Part of Sn 5p lies far down, among the s bands, which pull its lower mark down to −11.7 eV, and can pull its centre too, which comes out at −3.86 eV, so neither is given as a value."]}, "run_times": {"this_property": ["Our DFT code, r²SCAN+rVV10 single point with density of states, 2 runs (10 atoms, 5×5×5 k-mesh, 11×11×11 k-mesh for the density of states): 35 to 40 s each on 16 vCPUs (AMD EPYC).", "Of these, the runs added for the analysis of the shells (methods run: r²SCAN+rVV10) used 9.3 vCPU-minutes.", "Of these, the runs added for the analysis of the band edges (methods run: r²SCAN+rVV10) used 11 vCPU-minutes.", "A calculation may also rest on runs that weren't added for it."]}}